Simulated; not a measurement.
{"formula": "C10H20ClNO3", "space_group": "Cc", "property": "electric field gradients and quadrupole couplings", "method": {"name": "r²SCAN+rVV10", "program": "dft", "known_error": "In our tests on 74 crystals, 83 quadrupole couplings of various elements lay typically 10% from the measured ones, and within 25% four times in five, though small ones can be far off."}, "notes": ["The gradients are for atoms at rest. Vzz is the tensor's principal value of largest size. A coupling is the size of eQVzz/h, for the isotope's tabulated quadrupole moment Q (Stone, IAEA, INDC(NDS)-0833, 2021). A site's number counts its element's sites in the structure's order.", "Our tests had no ²H, and no ¹⁴N in a molecule. Where water or a CH₃, NH₃ or NH₄ group turns, a measured coupling is an average, and can be far smaller.", "The remaining notes are on the crystal's structure and ground state.", "In a crystal of molecules, the gap in r²SCAN+rVV10 was typically 35 to 45% narrower than by G₀W₀ in our tests."], "caution": "Some of these results are doubtful; see the notes after them.", "values": {"sites": {"C1": {"Vzz_1e21_V_per_m2": 3.26, "asymmetry": 0.47}, "C2": {"Vzz_1e21_V_per_m2": 0.65, "asymmetry": 0.88}, "C3": {"Vzz_1e21_V_per_m2": 3.76, "asymmetry": 0.92}, "C4": {"Vzz_1e21_V_per_m2": 4.29, "asymmetry": 0.08}, "C5": {"Vzz_1e21_V_per_m2": 0.9, "asymmetry": 0.65}, "C6": {"Vzz_1e21_V_per_m2": -0.57, "asymmetry": 0.96}, "C7": {"Vzz_1e21_V_per_m2": 3.97, "asymmetry": 0.01}, "C8": {"Vzz_1e21_V_per_m2": 4.24, "asymmetry": 0.18}, "C9": {"Vzz_1e21_V_per_m2": 0.7, "asymmetry": 0.77}, "C10": {"Vzz_1e21_V_per_m2": 4.21, "asymmetry": 0.02}, "H1": {"Vzz_1e21_V_per_m2": 2.64, "asymmetry": 0.02, "isotope": "2H", "quadrupole_coupling_size_MHz": 0.182, "highest_NQR_line_MHz": 0.137}, "H2": {"Vzz_1e21_V_per_m2": 2.76, "asymmetry": 0.06, "isotope": "2H", "quadrupole_coupling_size_MHz": 0.191, "highest_NQR_line_MHz": 0.146}, "H3": {"Vzz_1e21_V_per_m2": 2.65, "asymmetry": 0.04, "isotope": "2H", "quadrupole_coupling_size_MHz": 0.183, "highest_NQR_line_MHz": 0.14}, "H4": {"Vzz_1e21_V_per_m2": 2.7, "asymmetry": 0.1, "isotope": "2H", "quadrupole_coupling_size_MHz": 0.187, "highest_NQR_line_MHz": 0.145}, "H5": {"Vzz_1e21_V_per_m2": 2.65, "asymmetry": 0.04, "isotope": "2H", "quadrupole_coupling_size_MHz": 0.183, "highest_NQR_line_MHz": 0.139}, "H6": {"Vzz_1e21_V_per_m2": 2.7, "asymmetry": 0.09, "isotope": "2H", "quadrupole_coupling_size_MHz": 0.187, "highest_NQR_line_MHz": 0.144}, "H7": {"Vzz_1e21_V_per_m2": 2.73, "asymmetry": 0.02, "isotope": "2H", "quadrupole_coupling_size_MHz": 0.188, "highest_NQR_line_MHz": 0.142}, "H8": {"Vzz_1e21_V_per_m2": 2.7, "asymmetry": 0.09, "isotope": "2H", "quadrupole_coupling_size_MHz": 0.187, "highest_NQR_line_MHz": 0.144}, "H9": {"Vzz_1e21_V_per_m2": 2.61, "asymmetry": 0.11, "isotope": "2H", "quadrupole_coupling_size_MHz": 0.181, "highest_NQR_line_MHz": 0.14}, "H10": {"Vzz_1e21_V_per_m2": 2.74, "asymmetry": 0.01, "isotope": "2H", "quadrupole_coupling_size_MHz": 0.189, "highest_NQR_line_MHz": 0.143}, "H11": {"Vzz_1e21_V_per_m2": 2.67, "asymmetry": 0.03, "isotope": "2H", "quadrupole_coupling_size_MHz": 0.185, "highest_NQR_line_MHz": 0.14}, "H12": {"Vzz_1e21_V_per_m2": 2.73, "asymmetry": 0.07, "isotope": "2H", "quadrupole_coupling_size_MHz": 0.189, "highest_NQR_line_MHz": 0.145}, "H13": {"Vzz_1e21_V_per_m2": 2.71, "asymmetry": 0.1, "isotope": "2H", "quadrupole_coupling_size_MHz": 0.187, "highest_NQR_line_MHz": 0.145}, "H14": {"Vzz_1e21_V_per_m2": 2.5, "asymmetry": 0.11, "isotope": "2H", "quadrupole_coupling_size_MHz": 0.173, "highest_NQR_line_MHz": 0.134}, "H15": {"Vzz_1e21_V_per_m2": 2.76, "asymmetry": 0.07, "isotope": "2H", "quadrupole_coupling_size_MHz": 0.191, "highest_NQR_line_MHz": 0.146}, "H16": {"Vzz_1e21_V_per_m2": 2.7, "asymmetry": 0.02, "isotope": "2H", "quadrupole_coupling_size_MHz": 0.186, "highest_NQR_line_MHz": 0.141}, "H17": {"Vzz_1e21_V_per_m2": 2.69, "asymmetry": 0.02, "isotope": "2H", "quadrupole_coupling_size_MHz": 0.186, "highest_NQR_line_MHz": 0.141}, "H18": {"Vzz_1e21_V_per_m2": 2.67, "asymmetry": 0.08, "isotope": "2H", "quadrupole_coupling_size_MHz": 0.185, "highest_NQR_line_MHz": 0.142}, "H19": {"Vzz_1e21_V_per_m2": 2.67, "asymmetry": 0.06, "isotope": "2H", "quadrupole_coupling_size_MHz": 0.184, "highest_NQR_line_MHz": 0.141}, "H20": {"Vzz_1e21_V_per_m2": 3.5, "asymmetry": 0.14, "isotope": "2H", "quadrupole_coupling_size_MHz": 0.242, "highest_NQR_line_MHz": 0.189}, "O1": {"Vzz_1e21_V_per_m2": -16.3, "asymmetry": 1.0, "isotope": "17O", "quadrupole_coupling_size_MHz": 10.1, "highest_NQR_line_MHz": 2.66}, "O2": {"Vzz_1e21_V_per_m2": -15.1, "asymmetry": 0.03, "isotope": "17O", "quadrupole_coupling_size_MHz": 9.36, "highest_NQR_line_MHz": 2.81}, "O3": {"Vzz_1e21_V_per_m2": 12.6, "asymmetry": 0.31, "isotope": "17O", "quadrupole_coupling_size_MHz": 7.81, "highest_NQR_line_MHz": 2.3}, "N": {"Vzz_1e21_V_per_m2": -0.43, "asymmetry": 0.66, "isotope": "14N", "quadrupole_coupling_size_MHz": 0.215, "highest_NQR_line_MHz": 0.197}, "Cl": {"Vzz_1e21_V_per_m2": -2.66, "asymmetry": 0.62, "Vzz_axis": "at 90° to the line to its nearest atom, an H", "isotope": "35Cl", "quadrupole_coupling_size_MHz": 5.26, "highest_NQR_line_MHz": 2.79}}}, "structure": {"cell": {"a": 12.145, "b": 8.098, "c": 12.39, "beta": 113.33}, "sites": [["C", "4a", 0, 0.0089, 0], ["C", "4a", 0.0087, 0.1452, 0.5764], ["C", "4a", 0.1328, 0.2187, 0.6118], ["C", "4a", 0.2648, 0.1575, 0.4051], ["C", "4a", 0.2779, 0.4523, 0.8903], ["C", "4a", 0.2863, 0.3061, 0.971], ["C", "4a", 0.3194, 0.2908, 0.2584], ["C", "4a", 0.3729, 0.4211, 0.4579], ["C", "4a", 0.4107, 0.2288, 0.0155], ["C", "4a", 0.4725, 0.1615, 0.4276], ["H", "4a", 0.0024, 0.0989, 0.6571], ["H", "4a", 0.0393, 0.2685, 0.9093], ["H", "4a", 0.0629, 0.0992, 0.057], ["H", "4a", 0.1841, 0.2311, 0.3823], ["H", "4a", 0.1882, 0.4934, 0.3588], ["H", "4a", 0.229, 0.3412, 0.2236], ["H", "4a", 0.2193, 0.2133, 0.9232], ["H", "4a", 0.2464, 0.0506, 0.3474], ["H", "4a", 0.2998, 0.1588, 0.6935], ["H", "4a", 0.2642, 0.3492, 0.0437], ["H", "4a", 0.2922, 0.4086, 0.8133], ["H", "4a", 0.299, 0.1205, 0.4969], ["H", "4a", 0.3203, 0.1725, 0.2169], ["H", "4a", 0.3594, 0.3821, 0.5363], ["H", "4a", 0.3817, 0.377, 0.2456], ["H", "4a", 0.4191, 0.1257, 0.0753], ["H", "4a", 0.4259, 0.1778, 0.9408], ["H", "4a", 0.4538, 0.0471, 0.3775], ["H", "4a", 0.5016, 0.1356, 0.521], ["H", "4a", 0.5007, 0.3815, 0.8608], ["O", "4a", 0.0382, 0.0206, 0.4075], ["O", "4a", 0.1538, 0.3544, 0.5829], ["O", "4a", 0.2175, 0.1143, 0.6782], ["N", "4a", 0.3589, 0.2597, 0.3872], ["Cl", "4a", 0.4701, 0.1922, 0.7283]], "relaxed_in": "r²SCAN+rVV10", "starting_structure": "a measured one from the Crystallography Open Database"}, "ground_state": {"method": "r²SCAN+rVV10", "program": "dft", "energy_above_hull_meV_per_atom": 129, "magnetic_order": "none"}, "notes_on_the_results": {"notes": ["By Löwdin's projections, Cl's p orbital along the axis of Vzz holds 1.94 electrons, and the two across it 1.87 each on average. These counts move charge from anions to cations, so they compare only between sites with like neighbours, and to about 0.03 electron. In our tests an imbalance of under 0.2 electron followed the gradient poorly.", "Where the asymmetry is near 1, Vzz's sign and axis say little.", "The remaining notes are on the crystal's structure and ground state.", "Its volume ends 6% smaller than in the measured structure from which it began. The calculation leaves out thermal and zero-point expansion."]}, "run_times": {"this_property": ["r²SCAN+rVV10 single point with electric field gradients (70 atoms, 75 k-points): 25 s on 16 vCPUs (AMD EPYC).", "r²SCAN+rVV10 single point (70 atoms, 75 k-points): 39 s on 16 vCPUs (AMD EPYC).", "Together these used 17 vCPU-minutes."]}}